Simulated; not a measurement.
{"step": "NbI5* → NbI4* + I*", "covered_by": "CH3*, 10 in the cell, or 6.5 a nm²", "face": "NbSi₂(10-12)", "about": "Part of a network of reactions for the thermal atomic layer deposition of NbSi2 on itself. The slab was cut from the crystal at rev-vdW-DF2's lattice (a = 4.810, c = 6.607 Å), and is 7.6 Å thick, with its lowest 52% of atoms held and Si outermost. In rev-vdW-DF2 it had the lowest surface energy, by only 1 to 3%, of 24 endings of 6 low-index faces that aren't polar, each in its smallest cell, at chemical potentials midway between those of the film's equilibria with its two neighbouring solids. In rev-vdW-DF2's tests of this slab with Cl, CO and an adatom, a finer k-mesh than the energies' moved an energy of adsorption by up to 0.006 eV (0.5%), a wider cell (where the site was the same) by 0.01 eV (1.0%), and more held layers by 0.03 eV (2.5%), where the percentages are of those energies' mean size.", "method": "Plane-wave PAW DFT in our DFT code. rev-vdW-DF2 made the structures and vibrations, from starts that learned potentials proposed, and r²SCAN+rVV10, optB88-vdW and RPBE are single points on those structures. optB88-vdW is close kin to rev-vdW-DF2, so their agreement shows little. RPBE has no dispersion, so it binds large fragments too weakly, to the slab and to each other. A star marks what is adsorbed. Energies are electronic, with no zero-point energy unless they say so. PET-MAD ran with D3 dispersion. The slab is Nb27Si60, with its lowest 45 atoms held, in a cell of 1.53 nm² by 25 Å, with a dipole correction. Its k-mesh is 2×2 shifted for structures and 3×3 shifted for energies, which are extrapolated from a Gaussian smearing of 0.2 eV. Each energy had a search for lower electronic states. rev-vdW-DF2's also tested for a magnet, and the other methods have spin only where it found one. In a bond or a structure the slab's atoms are marked (s) and the layer's (l), and z is from the slab's highest atom under the layer alone. Atoms count as bonded within 1.22 times the sum of their covalent radii plus 0.1 Å, and hollows of different stacking aren't told apart. Wavenumbers are with the slab held still, so by the reduced mass the stretch of a bond to one of its atoms is too low, by up to about half where that atom is much the lighter. The layer is held still too, so the stretch of a heavy atom's bond to one of its light atoms can be several times too low. The layer's copies are spectators, and whatever the equation names is added to them. Every structure has that same count, which stay whole on the slab but are arranged anew, and its energy is taken against the layer alone, as its own search arranged it, which needn't be the lowest way. What is added can squeeze the spectators into the rest of a small cell, which can cost more than on a wide face at this coverage. Only a metal atom that is added, bare or in a complex, may bond to spectators, and not if one of its ligands is their like. Any other bond to one counts as another species, and so as another step. Whether such a layer would form, or last at a process's temperature, isn't tested here. Each reactant and product is at its lowest found, in a cell of its own with the whole layer. But NbI5* was sought by landing the free molecule, so a lower form may lie behind a barrier. A path may pass through such a form, and the values still count from the given one.", "the_layer_alone_in_rev-vdW-DF2": {"copies_by_their_bonds": {"C to 1 Nb and 1 Si; H to 1 Nb": 6, "C to 1 Si": 4}, "it_rebuilds_the_face": "It moves atoms of the slab by up to about 1.2 Å."}, "search": "The learned potential PET-MAD began 18 scans and 40 guesses with the bonds half made, tried tops in 64 further arrangements of the spectators, and refined the lowest. Another search began from a low pose of NbI5* that DFT had relaxed. DFT tried only the lowest few paths, and a lower one may exist. Moves between sites, of the spectators too, are taken to be faster than the step.", "known_errors": ["Against 15 barriers of small molecules on Ru, Rh, Ir and NiAl, derived from measurements (three are those of functionals that match molecular beams, one of them RPBE), the mean absolute error was 0.41 eV (46% of the mean size) in rev-vdW-DF2, 0.50 (55%) in r²SCAN+rVV10, 0.35 (39%) in optB88-vdW and 0.16 (18%) in RPBE. On average rev-vdW-DF2 put the 7 from the gas 0.56 eV (77%) too low, the 5 splittings on the surface 0.29 eV (31%) too low and the 3 recombinations 0.28 eV (22%) too high. In rev-vdW-DF2, 29 differences between them of over 0.2 eV (0.87 on average) were 58% off, and 86% had the right sign. So rev-vdW-DF2 missed our pass mark (0.2 eV and 25%, with differences under 50% off and 85% right in sign). RPBE met it. Trends between faces are barely tested. No measured case had a halogen, a precursor or a large ligand, or was on Mo or a silicide.", "In all 26 whole reactions that were checked against tabulated enthalpies (of metal halides, carbonyls and RuO₄), all four methods put the way from the gaseous precursor to the film too far uphill, by a mean 1.6 to 1.9 eV a molecule (47% to 57% of the mean size). Their spread doesn't show this error, and how it's shared among the steps is unknown.", "That check is of clean faces. Among spectators only two values were checked, water's binding among O on Ru and CO's barrier to burning among O on Rh (with 0.44 of a layer, against the measured 0.5), and the mean absolute error was 0.18 eV (20% of the mean size) in rev-vdW-DF2, 0.33 (37%) in r²SCAN+rVV10, 0.18 (21%) in optB88-vdW and 0.27 (30%) in RPBE. These are too few for a pass.", "A lower arrangement may exist. A fragment that is no step's reactant has seldom had such a start.", "Of 161 random states and tops on covered faces, a search twice as long from another seed found one lower by over 0.1 eV for 29 (18%), by 1.12 eV at most, and only a higher one for 25. It found one for 1 of the 2 that had none.", "In 14 random cases with no spin in the narrower cells, VASP's r²SCAN+rVV10 gave the saddles' heights over their two ends within 0.008 eV of this program's on average (1.0% of their mean size), and 0.04 eV at worst."], "outcome": "The top is a saddle that was converged on DFT's forces, with a negative curvature along its mode. DFT relaxations from its two sides gave the structures before and after it. Those could stop at 0.05 eV/Å, so either may be a shelf and no true minimum.", "top_above_the_reactants_eV": {"covered": {"r²SCAN+rVV10": 2.35, "optB88-vdW": 2.31, "RPBE": 4.31}}, "top_above_the_free_molecule_eV": {"covered": {"r²SCAN+rVV10": 0.97, "optB88-vdW": 0.9, "RPBE": 4.24, "signs": "agree"}, "clean": {"rev-vdW-DF2": -3.48, "r²SCAN+rVV10": -3.56, "optB88-vdW": -3.24, "RPBE": -1.24}}, "rise_of_the_top_from_the_clean_face_eV": {"r²SCAN+rVV10": 4.53, "optB88-vdW": 4.14, "RPBE": 5.48, "signs": "agree"}, "entrance": "PET-MAD pressed the molecule through the layer onto the slab and lifted it off in several ways, and DFT relaxed only the highest point of the lowest one or two, with the height of its centre held and springs that keep its bonds from stretching far, which can raise it. A point whose layer then moved by over 0.8 Å is passed over, so the easiest way in may be lower. It lay 4.5 Å from the slab, and at 0.59 eV against the free molecule in rev-vdW-DF2. It was still 1.2 Å above the layer there, so that energy probably comes from bending the molecule or rearranging the layer, which weren't told apart. It may be a real cost of getting ready to bind, or may be the search's.", "rates": {"about": "By transition-state theory, at kT/h over the highest in free energy of the top and the two sides, with no tunnelling, diffusion or count of equivalent paths. Where two fragments meet, a constant is per site, and is to be multiplied by both coverages. The adsorbate's atoms vibrate harmonically on a rigid slab, with imaginary modes and those under 50 cm⁻¹ raised to that, which understates the entropy of what is loosely bound. They leave out the layer's own vibrations and the entropy of its arrangements. The products apart have no energy here, so no rise to them is counted.", "°C": [200, 300, 400], "forward": {"rev-vdW-DF2_zero_point_change_to_the_top_eV": 0.0, "rev-vdW-DF2_prefactor_over_the_top_at_300_°C_per_s": "1.5e+11", "log10_rate_constant_per_s": {"rev-vdW-DF2": [-9.9, -6.2, -3.6], "r²SCAN+rVV10": [-13.9, -9.5, -6.5], "optB88-vdW": [-13.5, -9.2, -6.2], "RPBE": [-34.7, -26.7, -21.1], "range": [24.8, 20.5, 17.5], "range_without_RPBE": [4.0, 3.3, 2.9]}}, "from_the_gas": {"about": "Of an ideal gas that is trapped at every collision, and then either leaves or takes this step, on 15 sites a nm². It assumes a free way to where the path begins, which may be a ready hole in the layer, so the real chance may be orders of magnitude lower.", "collisions_per_site_and_s_at_10_Pa": [3000.0, 2700.0, 2500.0], "log10_chance_per_collision_if_the_way_in_is_free": {"rev-vdW-DF2": [-15.8, -14.1, -12.9], "r²SCAN+rVV10": [-17.5, -15.5, -14.0], "optB88-vdW": [-16.7, -14.9, -13.5], "RPBE": [-52.3, -44.2, -38.5], "range": [36.5, 30.1, 25.6], "range_without_RPBE": [1.7, 1.4, 1.1]}}}, "in_rev-vdW-DF2": {"apart": {"NbI5*": "it lies clear of the slab"}, "along_the_path": {"before": {"eV_against_the_top_on_the_structures_mesh": -0.18, "parting_Nb1–I4_Å": 2.87, "bonded": "Nb to 1 Nb and 3 Si; I to 1 Nb and 1 Si; I to 2 Nb and 1 Si"}, "top": {"eV_against_the_top_on_the_structures_mesh": 0.0, "parting_Nb1–I4_Å": 3.41, "bonded": "Nb to 1 Nb and 3 Si; I to 1 Nb and 2 Si; I to 2 Nb and 1 Si"}, "after": {"eV_against_the_top_on_the_structures_mesh": -0.16, "parting_Nb1–I4_Å": 4.08, "bonded": "Nb to 1 Nb and 3 Si; I to 1 Nb and 1 Si; I to 2 Nb and 1 Si"}}, "at_the_top": {"bonds_to_the_slab_Å": {"Nb1–Si(s)": [2.62, 2.66, 2.7], "Nb1–Nb(s)": [3.33], "I4–Nb(s)": [2.82], "I4–Si(s)": [2.87, 3.05], "I6–Nb(s)": [2.91, 3.01], "I6–Si(s)": [2.92]}, "own_bonds_Å": {"Nb1–I2": 2.8, "Nb1–I3": 2.81, "Nb1–I4": 3.41, "Nb1–I5": 3.02, "Nb1–I6": 2.95}, "bader_charges_e": {"Nb1": 1.18, "I2": -0.44, "I3": -0.43, "I4": -0.32, "I5": -0.48, "I6": -0.31}, "work_function_eV": {"the_layer_alone": 3.54, "with_it": 4.93}, "wavenumbers_cm-1": "30i 42 51 57 64 65 70 84 87 98 102 104 112 126 129 160 184 208", "to_the_nearest_spectators_Å": ["I4–H(l) 2.78", "I2–H(l) 2.78", "I2–H(l) 2.81"], "structure_Å": "Nb1 0.00 0.00 1.17; I2 -2.21 0.11 2.90; I3 1.07 2.03 2.78; I4 3.40 -0.26 1.33; I5 0.96 -1.81 3.39; I6 -0.98 -2.75 0.77; Nb(s) 0.74 0.97 -1.93; Si(s) -1.79 -0.07 -0.85; Si(s) 1.35 -1.22 -0.72; Si(s) -0.82 2.15 -0.15; Nb(s) 3.79 -0.20 -1.47; Si(s) 5.96 -1.42 0.77; Nb(s) -2.46 -2.58 -1.85; Nb(s) 0.48 -3.78 -1.53; Si(s) -1.84 -4.96 -0.93; H(l) 3.02 -3.00 1.62; H(l) -2.12 2.68 1.83; H(l) -4.20 1.82 1.90"}}, "notes": ["NbI5* is bound differently on the clean face (Nb to 2 Nb and 4 Si; I to 1 Nb and 1 Si; I to 1 Nb; I to 1 Si (×2)), so the two faces' values are of unlike states."], "doubts": ["Some of these results are doubtful; see the notes after them."], "notes_on_the_results": {"doubts": ["NbI5*, with the layer, moves an atom of the slab by about 1.21 Å, so it doesn't simply lie on the face as that was cut.", "NbI5* has no bond to the surface, but a Bader charge of -0.48 e in rev-vdW-DF2. The energy of such a transfer of charge depends on the cell's area, and these functionals tend to overstate it.", "In rev-vdW-DF2 3 of 6 starts of NbI5* on the clean face didn't stay as they were. The lowest of those became NbI3* + 2 I*, 0.77 eV below the given state, which may be short-lived.", "On PET-MAD 36 of 112 starts of NbI5* on the clean face broke up, so it may split as it lands. Its state is only the lowest that stayed whole.", "The top, with the layer, moves an atom of the slab by about 1.37 Å, so it doesn't simply lie on the face as that was cut."]}, "run_times": ["a search for a fragment's layers with the learned potential PET-MAD (167 atoms): 6,294 s on 16 vCPUs (AMD EPYC).", "anneals by molecular dynamics, and relaxations with a learned potential, and not DFT (127 atoms): 139 s on one shared H100.", "relaxations with a learned potential, and not DFT (127 atoms): 2 s on one shared H100.", "rev-vdW-DF2 relaxation of a slab in our DFT code, 5 runs (127 atoms): 158 to 533 s each on 16 vCPUs (AMD EPYC, Intel Xeon).", "rev-vdW-DF2 single point on a slab in our DFT code, with a search for lower electronic states, 3 runs (127 to 133 atoms): 28 to 607 s each on 16 vCPUs (AMD EPYC, Intel Xeon).", "a search for a fragment's poses with the learned potential PET-MAD (93 atoms): 840 s on 16 vCPUs (AMD EPYC).", "a search for a step's saddles with the learned potential PET-MAD, 3 runs (93 to 133 atoms): 504 to 5,528 s each on 16 vCPUs (AMD EPYC, Intel Xeon).", "a search for a fragment's poses among spectators with the learned potential PET-MAD (133 atoms): 2,712 s on 16 vCPUs (AMD EPYC).", "rev-vdW-DF2 search for a saddle and its ends in our DFT code, with the learned potential PET-MAD choosing the steps, 2 runs (133 atoms): 868 to 2,377 s each on 16 vCPUs (Intel Xeon).", "r²SCAN+rVV10 single point on a slab in our DFT code, with a search for lower electronic states, 2 runs (127 to 133 atoms): 181 to 400 s each on 16 vCPUs (AMD EPYC, Intel Xeon).", "optB88-vdW single point on a slab in our DFT code, with a search for lower electronic states, 2 runs (127 to 133 atoms): 93 to 113 s each on 16 vCPUs (AMD EPYC, Intel Xeon).", "RPBE single point on a slab in our DFT code, with a search for lower electronic states, 2 runs (127 to 133 atoms): 44 to 71 s each on 16 vCPUs (AMD EPYC).", "rev-vdW-DF2 force constants of an adsorbate by finite differences in our DFT code (133 atoms): 765 s on 16 vCPUs (AMD EPYC)."]}